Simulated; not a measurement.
{"formula": "Sr4Hf3O10", "space_group": "Cmce", "property": "phonon spectrum", "method": {"name": "harmonic phonons by finite displacements in r²SCAN", "program": "Our DFT code for the forces and phonopy 4.13 for the interpolation, with our own scripts for the force constants and sums", "known_error": "In our tests of r²SCAN, 11 of 136 crystals with a measured structure had an imaginary mode, and in 7 crystals whose lowest mode was at 20i to 73i cm⁻¹, VASP's lay within 9 cm⁻¹ of it."}, "notes": ["The force constants are from frozen waves at 6 distinct wavevectors, on a superlattice that is at least 11 Å across.", "The LO–TO splitting is from Born charges and ε∞ found by perturbation theory in our DFT code with r²SCAN.", "The zone's boundary is listed only where a wave doubles the cell.", "The dispersion's lines are in the reciprocal axes of the conventional cell, and run from Γ up to the wave that doubles the primitive cell. A point with * is interpolated, which is least sure for the lowest branches, and can make a real mode imaginary. At ζ = 0 the longitudinal modes have their shift for that direction. Only the lowest and the highest modes are listed, and … stands for the rest.", "A negative frequency is an imaginary one.", "Wavevectors q are in the reciprocal axes of the conventional cell.", "The values leave out spin–orbit coupling.", "The remaining notes are on the crystal's structure and ground state.", "The gap in r²SCAN is typically 20 to 30% too narrow, by our tests."], "caution": "Some of these results are doubtful; see the notes after them.", "values": {"has_imaginary_modes": true, "most_imaginary_frequency_cm-1": -77, "most_imaginary_at": "q = (1, 0, 0)", "highest_frequency_cm-1": 824, "optical_frequencies_at_gamma_cm-1": [-77, -52, -51, 36, 47, 51, 57, 57, 59, 64, 68, 69, 81, 83, 95, 95, 107, 107, 109, 110, 110, 122, 124, 128, 130, 130, 138, 140, 141, 148, 149, 153, 158, 159, 169, 170, 172, 176, 176, 177, 183, 185, 207, 208, 209, 211, 212, 231, 234, 240, 246, 247, 249, 252, 260, 261, 264, 264, 264, 266, 266, 270, 273, 274, 275, 285, 298, 312, 337, 345, 374, 377, 394, 394, 424, 426, 431, 433, 444, 491, 500, 516, 535, 535, 553, 553, 554, 554, 560, 590, 594, 604, 622, 622, 705, 755, 802, 817, 824], "frequencies_at_zone_boundary_cm-1": {"q = (1, 0, 0)": [-77, -55, -52, 30, 32, 34, 39, 42, 49, 58, 64, 65, 68, 68, 70, 78, 80, 81, 99, 100, 103, 103, 110, 110, 110, 124, 128, 129, 130, 138, 142, 148, 148, 153, 154, 159, 167, 170, 171, 172, 177, 177, 177, 180, 185, 196, 197, 209, 224, 225, 231, 234, 240, 243, 246, 247, 248, 261, 261, 264, 264, 264, 266, 266, 273, 274, 275, 285, 298, 313, 337, 345, 374, 377, 394, 394, 416, 426, 426, 431, 433, 444, 491, 500, 535, 535, 553, 553, 554, 554, 560, 590, 594, 604, 622, 622, 654, 734, 755, 802, 817, 824], "q = (1/2, 1/2, 1/2)": [41, 41, 71, 71, 74, 74, 81, 81, 90, 90, 91, 91, 93, 93, 99, 99, 100, 100, 102, 102, 103, 103, 111, 111, 113, 113, 118, 118, 138, 138, 142, 142, 151, 151, 160, 160, 172, 172, 191, 191, 191, 191, 197, 197, 204, 204, 205, 205, 226, 226, 232, 232, 239, 239, 260, 260, 262, 262, 273, 273, 299, 299, 313, 313, 313, 313, 326, 326, 332, 332, 333, 333, 355, 355, 392, 392, 393, 393, 430, 430, 434, 434, 510, 510, 518, 518, 520, 520, 540, 540, 541, 541, 576, 576, 601, 601, 763, 763, 779, 779, 794, 794], "q = (1, 0, 1/2)": [45, 45, 62, 62, 67, 67, 73, 73, 80, 80, 83, 83, 84, 84, 87, 87, 92, 92, 102, 102, 107, 107, 119, 119, 128, 128, 140, 140, 142, 142, 142, 142, 146, 146, 151, 151, 160, 160, 160, 160, 188, 188, 198, 198, 207, 207, 214, 214, 218, 218, 223, 223, 231, 231, 245, 245, 256, 256, 263, 263, 271, 271, 273, 273, 305, 305, 332, 332, 338, 338, 356, 356, 357, 357, 384, 384, 409, 409, 426, 426, 427, 427, 507, 507, 524, 524, 569, 569, 571, 571, 584, 584, 588, 588, 588, 588, 762, 762, 776, 776, 791, 791], "q = (1/2, 1/2, 0)": [47, 47, 65, 65, 67, 67, 72, 72, 76, 76, 82, 82, 83, 83, 88, 88, 92, 92, 100, 100, 104, 104, 126, 126, 126, 126, 136, 136, 142, 142, 145, 145, 148, 148, 151, 151, 164, 164, 166, 166, 180, 180, 195, 195, 202, 202, 214, 214, 222, 222, 226, 226, 233, 233, 244, 244, 257, 257, 263, 263, 271, 271, 277, 277, 308, 308, 321, 321, 337, 337, 355, 355, 364, 364, 384, 384, 409, 409, 425, 425, 428, 428, 503, 503, 528, 528, 569, 569, 569, 569, 585, 585, 588, 588, 589, 589, 762, 762, 776, 776, 791, 791], "q = (0, 0, 1/2)": [48, 48, 65, 65, 66, 66, 76, 76, 78, 78, 82, 82, 84, 84, 89, 89, 92, 92, 98, 98, 103, 103, 117, 117, 129, 129, 138, 138, 142, 142, 143, 143, 149, 149, 152, 152, 168, 168, 172, 172, 183, 183, 183, 183, 202, 202, 216, 216, 221, 221, 233, 233, 234, 234, 238, 238, 258, 258, 263, 263, 269, 269, 289, 289, 307, 307, 310, 310, 335, 335, 355, 355, 368, 368, 382, 382, 409, 409, 425, 425, 428, 428, 500, 500, 532, 532, 568, 568, 569, 569, 585, 585, 588, 588, 589, 589, 762, 762, 775, 775, 791, 791]}, "dispersion_cm-1": {"(ζ, 0, 0)": {"ζ = 0": [-77, -52, -51, 0, 0, 0, 36, 47, 51, 57, 57, 59, 64, 68, 69, 81, 83, "…", 734, 755, 802, 817, 824], "ζ = 1/2*": [-71, -71, -14, -1, 18, 20, 36, 43, 49, 54, 56, 64, 66, 67, 68, "…", 734, 755, 802, 817, 824], "ζ = 1": [-77, -55, -52, 30, 32, 34, 39, 42, 49, 58, 64, 65, 68, 68, 70, "…", 734, 755, 802, 817, 824]}, "(0, ζ, 0)": {"ζ = 0": [-77, -52, -51, 0, 0, 0, 37, 47, 51, 57, 57, 63, 64, 68, 71, 81, 83, "…", 705, 755, 802, 817, 824], "ζ = 1/2*": [46, 48, 64, 66, 66, 70, 72, 72, 76, 78, 79, 83, 83, 84, 86, "…", 762, 762, 775, 776, 791, 791], "ζ = 1": [-77, -55, -52, 30, 32, 34, 39, 42, 49, 58, 64, 65, 68, 68, 70, "…", 734, 755, 802, 817, 824]}, "(0, 0, ζ)": {"ζ = 0": [-77, -52, -51, 0, 0, 0, 36, 51, 55, 57, 57, 59, 65, 68, 69, 81, 83, "…", 705, 755, 802, 817, 824], "ζ = 1/4*": [-24, 7, 25, 46, 47, 51, 59, 62, 66, 72, 73, 77, 78, 79, 80, "…", 729, 762, 792, 807, 817], "ζ = 1/2": [48, 48, 65, 65, 66, 66, 76, 76, 78, 78, 82, 82, 84, 84, 89, 89, 92, 92, 98, 98, 103, 103, 117, 117, 129, 129, 137, 137, 142, 142, "…", 588, 588, 589, 589, 762, 762, 775, 775, 791, 791]}}, "density_of_states": {"bin_width_cm-1": 50, "percent_of_modes": [2, 16, 15, 11, 11, 9, 7, 4, 6, 0, 5, 7, 1, 0, 1, 4, 1], "percent_imaginary": 0.7}, "mean_frequency_cm-1": null, "zero_point_energy_meV_per_atom": null, "vibrational_entropy_J_per_K_mol_atoms": null, "isochoric_heat_capacity_J_per_K_mol_atoms": null}, "structure": {"cell": {"a": 29.566, "b": 5.734, "c": 5.734}, "sites": [["Sr", "8d", 0.2943, 0, 0], ["Sr", "8d", 0.4303, 0, 0], ["Hf", "4a", 0, 0, 0], ["Hf", "8d", 0.141, 0, 0], ["O", "8d", 0.0702, 0, 0], ["O", "8d", 0.2114, 0, 0], ["O", "8f", 0, 0.195, 0.305], ["O", "16g", 0.1399, 0.2, 0.7]], "relaxed_in": "r²SCAN", "starting_structure": "a calculated one from the Alexandria database"}, "ground_state": {"method": "r²SCAN", "program": "our DFT code", "energy_above_hull_meV_per_atom": 10, "magnetic_order": "none"}, "notes_on_the_results": {"notes": ["There are imaginary modes at 2 of the 6 wavevectors that were calculated. The lowest calculated mode is 77i cm⁻¹ at the zone-boundary point q = (1, 0, 0). It has 77% of its kinetic energy on O and 23% on Sr. O moves furthest. So the crystal would distort at 0 K, unless zero-point motion prevents it. Heat can make such a structure stable, which harmonic phonons can't show.", "The optical frequencies at Γ are without the shift of the longitudinal modes, which takes none above the highest.", "The sums over the modes don't count as values, since they need every mode to be real. With every imaginary mode, which is 0.7% of all, taken as a real one of the same size, the sums over the zone give a mean frequency of 284 cm⁻¹, a zero-point energy of 52.8 meV per atom, and at 298 K an entropy of 26.1 and a heat capacity of 20.7 J/(K·mol of atoms). The lowest gap in the spectrum runs from 444 to 491 cm⁻¹.", "The remaining notes are on the crystal's structure and ground state.", "Learned potentials relaxed some other structures of this formula and put them higher, and DFT didn't calculate them, so one may still be lower."]}, "run_times": {"this_property": ["Our DFT code, r²SCAN single point (34 atoms, 48 k-points): 43 s on 4 vCPUs (AMD EPYC).", "Our DFT code, r²SCAN single point, 132 runs: from 17 s (34 atoms, 48 k-points) to 79 s (68 atoms, 24 k-points) on 16 vCPUs, summing to 98 min.", "Our DFT code, r²SCAN DFPT permittivity and Born charges with their ground state (34 atoms, 20 k-points, further k-points of its own for the field's response): 25 s on 16 vCPUs (AMD EPYC).", "phonopy, phonon spectrum and thermal properties from given force constants (34 atoms): 9 s on 4 vCPUs (AMD EPYC).", "phonopy, phonon density of states from given force constants (34 atoms): 4 s on 4 vCPUs (AMD EPYC).", "phonopy, phonon dispersion from given force constants (34 atoms): 2 s on 4 vCPUs (AMD EPYC).", "Together these used 26 vCPU-hours."]}}